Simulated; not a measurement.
{"title": "The residual resistivity of Al3Sc (L12) with Nb on sites of Sc, 2.9 for each 100 of all its sites, which is 12% of its Sc sites", "composition, at.%": {"Sc": 22.1, "Al": 75.0, "Nb": 2.9}, "the perfect crystal": "Al3Sc (L12), Pm-3m (221)", "series": ["The residual resistivity of Al3Sc (L12) with Nb on sites of Sc", "The residual resistivity of Al3Sc (L12) with defects, about 3 for each 100 of all the crystal's sites", "The residual resistivity of aluminides with Nb on sites of the other element, about 3 for each 100 of all the crystal's sites"], "method": "The Kubo–Greenwood formula, summed by our own script on the levels and velocities of plane-wave PAW DFT in VASP 6.6.1, in r²SCAN, PBEsol and LDA, all on structures that PBEsol relaxed at 400 eV on 2×2×2 k-points. Each method has one self-consistent run on each cell, on 8 other inequivalent k-points, at 400 eV, with a Gaussian smearing of 0.1 eV and the PBE PAW datasets Al, Sc_sv and Nb_pv. The runs have no spin, and no moments were tried. A periodic cell conducts perfectly by itself, so each one's conductivity, as a mean over directions, was summed with an added scattering rate η of 0.1 to 0.5 eV (a Lorentzian's half width), and fitted to 1/(ρ + aη) + cη. The result is the cells' mean ρ, and the extrapolation is our own. The atoms are at rest, so it leaves out phonons, as well as grain boundaries, surfaces, spin–orbit coupling and localisation beyond the cell.", "structures found by": "Three supercells of different shapes each had 52 Sc and 156 Al sites. In each, 6 random Sc atoms were replaced by Nb. Each cell was shaken and relaxed on the learned potential PET-MAD, and PBEsol then relaxed its atoms and its cell. The disorder is frozen in, and wasn't annealed. We didn't calculate whether the crystal would hold so much, or would hold it in this form, so a real film may instead have other defects, clusters or a second phase.", "our tests": "We compared about 680 of our results with about 3 defects for each 100 sites, in PBEsol, with the dilute limit by another method and program, which they needn't match exactly. In hosts with ample carriers, about 530 defects with no spin gave a median of 0.99 times that limit, with four fifths between 0.78 and 1.22 times, and all between 0.3 and 2.5. Another 70 weak scatterers, whose limit is under 5 µΩ·cm, gave 0.8 to 2.3 times, and 34 that were run with spin 0.2 to 1.9. In semimetals and other hosts with few carriers, 46 gave 0.1 to 3.3 times. That leaves out the cases that we call unresolved and ten whose guests lay in another place, and no larger amount was compared. The functionals share these errors, so their spread is no bound on them.", "lab check": "This method narrowly passed its lab check on crystals. r²SCAN (or PBEsol, for three with moments) was off by a factor of 1.32 on average, where our limit for passing is 1.35, against the measured residual resistivities of 21 crystals with 2 to 26% of vacancies or solutes. It gave 0.6 to 1.3 times the measured value, but 3.5 times for one nitride whose perfect crystal is unstable. It put in the right order all ten pairs that differ only in amount, and whose measured values differ by over 20%. None had interstitials or exchanged atoms, and none was of NiAl, TiN, Ru, Mo, Rh or Ir.", "doubts": ["Some of these results are doubtful; see the notes after them."], "results": {"r²SCAN": {"the residual resistivity, in µΩ·cm": 15.6, "the same from each cell alone, µΩ·cm": [17.3, 12.3, 17.1], "the same from η of 0.2 to 0.6 eV, µΩ·cm": 18.8, "the same for the perfect crystal, which should give zero, µΩ·cm": 0.2, "states at the Fermi level, per eV and atom": 0.29, "the perfect crystal's states there": 0.29}, "PBEsol": {"the residual resistivity, in µΩ·cm": 15.1, "the same from each cell alone, µΩ·cm": [17.1, 12.5, 15.7], "the same from η of 0.2 to 0.6 eV, µΩ·cm": 18.5, "the same for the perfect crystal, which should give zero, µΩ·cm": 0.3, "states at the Fermi level, per eV and atom": 0.33, "the perfect crystal's states there": 0.31}, "LDA": {"the residual resistivity, in µΩ·cm": 14.9, "the same from each cell alone, µΩ·cm": [16.9, 12.4, 15.3], "the same from η of 0.2 to 0.6 eV, µΩ·cm": 18.3, "the same for the perfect crystal, which should give zero, µΩ·cm": 0.3, "states at the Fermi level, per eV and atom": 0.33, "the perfect crystal's states there": 0.31}}, "the methods' range, as % of their mean": 5, "the resistivity over the number of defects for each 100 of all the sites, µΩ·cm": {"r²SCAN": 5.4, "PBEsol": 5.2, "LDA": 5.2}, "each element's rough share of the states at the Fermi level within the atoms' spheres, in r²SCAN, %": {"Sc": 57, "Al": 28, "Nb": 14}, "the relaxed cells, in PBEsol": {"density, g/cm³": 3.26, "the perfect crystal's density, g/cm³": 3.09, "swelling over the perfect crystal with as many sites, % by volume (unsure by 0.5 points or more)": -1.3, "the largest principal strain of any cell against the perfect crystal, at equal volumes, % (unsure by up to 2 points)": 0.1, "rms move of the atoms from their sites, Å": 0.02, "shortest and typical distance from an atom of the first element to the nearest of the second, Å": {"Nb–Nb": [4.05, 5.12], "Nb–Sc": [4.02, 4.04], "Nb–Al": [2.82, 2.84], "Sc–Sc": [4.02, 4.04], "Sc–Al": [2.85, 2.86], "Al–Al": [2.81, 2.86]}}, "the first cell": {"vectors, Å": [[-0.001, 8.125, -12.185], [-0.003, 12.186, 8.123], [16.21, -0.003, -0.001]], "atoms, Å": [["Al", 16.2, 10.16, -10.15], ["Al", 2.02, 8.11, -10.15], ["Al", 2.02, 2.04, -0.02], ["Al", 0.02, 6.08, -2.06], ["Al", 2.02, 4.07, -2.07], ["Al", 2.04, 6.08, -4.06], ["Al", 16.2, 6.09, 2.02], ["Al", 2.02, 4.06, 2.03], ["Al", 2.02, 6.09, -0.04], ["Al", 0.0, 10.15, -6.09], ["Al", 2.04, 8.1, -6.07], ["Al", 2.02, 10.15, -8.11], ["Al", 16.21, 10.15, -2.03], ["Al", 2.04, 8.1, -2.06], ["Al", 2.03, 10.14, -4.06], ["Al", 16.2, 10.15, 2.02], ["Al", 2.02, 8.12, 2.02], ["Al", 2.02, 10.15, -0.01], ["Al", 16.2, 10.14, 6.1], ["Al", 2.0, 16.25, -6.08], ["Al", 2.01, 10.15, 4.07], ["Al", 16.2, 14.22, -6.08], ["Al", 2.02, 12.18, -6.09], ["Al", 2.02, 14.22, -8.12], ["Al", 16.2, 14.22, -2.04], ["Al", 2.02, 12.19, -2.03], ["Al", 2.0, 14.23, -4.06], ["Al", 0.0, 14.23, 2.04], ["Al", 2.02, 12.2, 2.03], ["Al", 2.02, 14.22, 0.02], ["Al", 0.01, 2.04, -2.05], ["Al", 2.02, 12.2, 6.09], ["Al", 2.02, 14.24, 4.06], ["Al", 16.21, 18.26, -2.04], ["Al", 2.01, 16.25, -2.04], ["Al", 2.0, 18.27, -4.06], ["Al", 0.02, 6.08, -6.07], ["Al", 2.02, 4.07, -6.06], ["Al", 2.02, 6.09, -8.09], ["Al", 4.04, 10.15, -10.16], ["Al", 6.07, 8.12, -10.15], ["Al", 6.07, 2.03, -0.01], ["Al", 4.04, 6.09, -2.07], ["Al", 6.06, 4.07, -2.05], ["Al", 6.05, 6.09, -4.07], ["Al", 4.05, 6.09, 2.02], ["Al", 6.07, 4.06, 2.03], ["Al", 6.07, 6.09, -0.02], ["Al", 4.05, 10.14, -6.08], ["Al", 6.06, 8.11, -6.08], ["Al", 6.07, 10.15, -8.11], ["Al", 4.05, 10.14, -2.05], ["Al", 6.06, 8.12, -2.05], ["Al", 6.06, 10.14, -4.06], ["Al", 4.04, 10.15, 2.03], ["Al", 6.08, 8.12, 2.02], ["Al", 6.07, 10.15, -0.01], ["Al", 4.04, 10.15, 6.09], ["Al", 6.08, 16.25, -6.09], ["Al", 6.07, 10.15, 4.06], ["Al", 4.04, 14.22, -6.09], ["Al", 6.07, 12.17, -6.09], ["Al", 6.07, 6.09, 4.06], ["Al", 4.04, 14.22, -2.03], ["Al", 6.07, 12.18, -2.03], ["Al", 6.08, 14.21, -4.06], ["Al", 4.04, 14.24, 2.05], ["Al", 6.07, 12.19, 2.03], ["Al", 6.07, 14.22, 0.01], ["Al", 4.04, 2.04, -2.05], ["Al", 6.07, 12.2, 6.09], ["Al", 6.06, 14.23, 4.06], ["Al", 4.03, 18.27, -2.03], ["Al", 6.07, 16.25, -2.02], ["Al", 6.07, 18.28, -4.06], ["Al", 4.04, 6.09, -6.06], ["Al", 6.06, 4.07, -6.08], ["Al", 6.07, 6.09, -8.1], ["Al", 8.11, 10.16, -10.15], ["Al", 10.14, 8.13, -10.15], ["Al", 10.14, 2.04, 0.01], ["Al", 8.09, 6.09, -2.04], ["Al", 10.13, 4.06, -2.04], ["Al", 10.13, 6.09, -4.07], ["Al", 8.11, 6.09, 2.03], ["Al", 10.15, 4.06, 2.04], ["Al", 10.13, 6.09, 0.01], ["Al", 8.1, 10.15, -6.09], ["Al", 10.14, 8.13, -6.09], ["Al", 10.14, 10.17, -8.12], ["Al", 8.1, 10.15, -2.03], ["Al", 10.14, 8.13, -2.03], ["Al", 10.14, 10.16, -4.06], ["Al", 8.11, 10.15, 2.03], ["Al", 10.14, 8.12, 2.03], ["Al", 10.15, 10.17, 0.0], ["Al", 8.11, 10.15, 6.09], ["Al", 10.14, 16.24, -6.1], ["Al", 10.14, 10.16, 4.05], ["Al", 8.11, 14.21, -6.09], ["Al", 10.14, 12.19, -6.1], ["Al", 10.15, 14.2, -8.12], ["Al", 8.11, 14.21, -2.03], ["Al", 10.15, 12.19, -2.02], ["Al", 10.13, 14.21, -4.06], ["Al", 8.1, 14.21, 2.03], ["Al", 10.15, 12.18, 2.02], ["Al", 10.15, 14.21, 0.0], ["Al", 8.09, 2.03, -2.04], ["Al", 10.14, 12.18, 6.09], ["Al", 10.13, 14.21, 4.05], ["Al", 8.1, 18.28, -2.02], ["Al", 10.13, 16.24, -2.03], ["Al", 10.13, 18.28, -4.06], ["Al", 8.08, 6.09, -6.09], ["Al", 10.13, 16.24, 2.03], ["Al", 10.13, 6.09, -8.12], ["Al", 12.16, 10.17, -10.14], ["Al", 14.19, 8.12, -10.15], ["Al", 14.19, 2.03, 0.0], ["Al", 12.17, 6.09, -2.04], ["Al", 14.2, 4.06, -2.05], ["Al", 14.2, 6.08, -4.06], ["Al", 12.16, 6.08, 2.04], ["Al", 14.18, 4.06, 2.05], ["Al", 14.19, 6.09, -0.01], ["Al", 12.16, 10.17, -6.1], ["Al", 14.19, 8.12, -6.09], ["Al", 14.18, 10.16, -8.12], ["Al", 12.16, 10.17, -2.02], ["Al", 14.18, 8.12, -2.03], ["Al", 14.18, 10.16, -4.06], ["Al", 12.16, 10.17, 2.02], ["Al", 14.18, 8.12, 2.02], ["Al", 14.18, 10.17, 0.0], ["Al", 12.17, 10.15, 6.09], ["Al", 14.19, 16.24, -6.08], ["Al", 14.19, 10.15, 4.06], ["Al", 12.16, 14.21, -6.1], ["Al", 14.18, 12.19, -6.1], ["Al", 14.17, 14.21, -8.12], ["Al", 12.16, 14.21, -2.02], ["Al", 14.18, 12.19, -2.02], ["Al", 14.19, 14.22, -4.06], ["Al", 12.16, 14.2, 2.02], ["Al", 14.18, 12.19, 2.02], ["Al", 14.18, 14.21, 0.0], ["Al", 12.17, 2.03, -2.03], ["Al", 14.19, 12.18, 6.09], ["Al", 14.19, 14.22, 4.05], ["Al", 12.17, 18.27, -2.03], ["Al", 14.19, 16.24, -2.04], ["Al", 14.19, 18.26, -4.06], ["Al", 12.17, 6.09, -6.09], ["Al", 14.19, 16.24, 2.04], ["Al", 14.19, 6.09, -8.12], ["Sc", 16.21, 0.01, -0.01], ["Sc", 0.0, 4.07, -0.01], ["Sc", 0.01, 8.11, -8.11], ["Sc", 16.2, 8.13, -4.06], ["Sc", 0.0, 8.11, -0.02], ["Sc", 16.2, 8.12, 4.05], ["Sc", 0.0, 12.19, -8.11], ["Sc", 16.2, 12.18, -4.06], ["Sc", 0.01, 12.2, 0.0], ["Sc", 16.21, 12.18, 4.06], ["Sc", 0.0, 16.25, 0.01], ["Sc", 4.04, 12.19, 8.11], ["Sc", 4.04, 4.07, -0.02], ["Sc", 4.04, 8.11, -8.11], ["Sc", 4.04, 8.11, -0.02], ["Sc", 4.04, 8.12, 4.07], ["Sc", 4.04, 12.18, -8.11], ["Sc", 4.04, 12.19, -4.06], ["Sc", 4.04, 12.19, 0.0], ["Sc", 4.04, 12.19, 4.07], ["Sc", 4.04, 16.25, -4.06], ["Sc", 4.03, 16.25, 0.01], ["Sc", 8.11, 0.01, 0.0], ["Sc", 8.1, 4.06, -4.07], ["Sc", 8.1, 4.06, -0.01], ["Sc", 8.1, 8.13, -8.11], ["Sc", 8.11, 8.13, -4.06], ["Sc", 8.11, 8.12, -0.01], ["Sc", 8.12, 8.12, 4.05], ["Sc", 8.1, 12.18, -8.12], ["Sc", 8.11, 12.18, -4.06], ["Sc", 8.1, 12.18, 0.0], ["Sc", 8.1, 12.19, 4.05], ["Sc", 8.11, 16.24, -4.06], ["Sc", 8.1, 16.25, 0.01], ["Sc", 12.17, 8.13, -12.18], ["Sc", 12.17, 4.05, -4.07], ["Sc", 12.17, 4.06, -0.01], ["Sc", 12.17, 8.12, -8.12], ["Sc", 12.17, 8.13, -4.06], ["Sc", 12.16, 8.11, 0.0], ["Sc", 12.16, 8.13, 4.06], ["Sc", 12.16, 12.19, -4.06], ["Sc", 12.17, 12.19, 4.06], ["Sc", 12.16, 16.23, -4.06], ["Sc", 12.17, 16.24, 0.0], ["Nb", 16.18, 4.04, -4.07], ["Nb", 16.19, 16.23, -4.06], ["Nb", 4.06, 4.05, -4.06], ["Nb", 4.05, 8.13, -4.06], ["Nb", 12.17, 12.2, -8.12], ["Nb", 12.18, 12.2, 0.0]]}, "notes_on_the_results": {"doubts": ["In r²SCAN, PBEsol and LDA a higher range of η moves the value by over 20%."]}, "run_times": ["relaxations with the learned potential PET-MAD, and not DFT, 4 runs (208 atoms): 28 to 47 s each on 4 vCPUs (AMD EPYC, Intel Xeon).", "PBEsol relaxation, in VASP, 4 runs (208 atoms): 578 to 2,111 s each on 32 vCPUs (AMD EPYC, Intel Xeon).", "r²SCAN single point with optical matrix elements, in VASP, 6 runs (208 atoms): 1,644 to 2,999 s each on 32 vCPUs (AMD EPYC).", "PBEsol single point with optical matrix elements, in VASP, 6 runs (208 atoms): 1,026 to 2,054 s each on 32 vCPUs (AMD EPYC, Intel Xeon).", "LDA single point with optical matrix elements, in VASP, 6 runs (208 atoms): 1,184 to 1,680 s each on 32 vCPUs (AMD EPYC, Intel Xeon)."]}